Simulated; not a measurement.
{"formula": "Nd3Te4", "space_group": "I-43d", "property": "relaxed structure and ground state", "method": {"name": "LAK", "program": "VASP 6.6.1", "in_general": "The crystal is relaxed with density functional theory in VASP, a plane-wave PAW code, using LAK, a meta-GGA functional, with spin. DFT starts from a learned potential's guess (PET-MAD or PET-OMat) where that lies near the starting structure, and from the starting structure too where the guess goes far. A few collinear magnetic orders are tried wherever a moment survives, and the relaxation keeps the starting symmetry unless such an order lowers it. All this is at 0 K, for perfectly ordered crystals, without zero-point energy, spin–orbit coupling, a Hubbard U or long-range dispersion forces. VASP gives the energies, forces and stresses, and our own optimiser moves the atoms and the cell, with the stress corrected for the finite cutoff.", "caveats": ["Holding 4f in the core can leave false steps in formation energy against La and Lu, which keep it in the valence. We haven't measured them in LAK. A frozen 4f shell overstates the lanthanides' contraction. In our r²SCAN tests against measured cells, insulators' volumes were typically 2% too large with Pr or Nd and 1 to 2% too small with Dy to Tm, against 0.5% too large with Y, La or Lu.", "Our PAW files hold the 4f electrons of Nd in the core, as those of a trivalent ion, so its 4f moments and levels are left out unless a method treats that shell by name."]}, "notes": ["Nd is calculated as trivalent, with its 4f electrons held in the core, so their moment and levels are left out.", "Holding 4f in the core can leave false steps in formation energy against La and Lu, which keep it in the valence. We haven't measured them in LAK. A frozen 4f shell overstates the lanthanides' contraction. In our r²SCAN tests against measured cells, insulators' volumes were typically 2% too large with Pr or Nd and 1 to 2% too small with Dy to Tm, against 0.5% too large with Y, La or Lu.", "This is the lowest state found from two collinear starts."], "structure": {"cell": {"a": 9.731}, "sites": [["Nd", "12a", 0.375, 0, 0.25], ["Te", "16c", 0.0718, 0.0718, 0.0718]], "relaxed_in": "LAK", "starting_structure": "a measured one from the Crystallography Open Database", "before_relaxation": {"space_group": "I-43d", "cell": {"a": 9.43}, "sites": [["Nd", "12a", 0.375, 0, 0.25], ["Te", "16c", 0.083, 0.083, 0.083]]}}, "values": {"volume_Å3_per_atom": 32.91, "density_g_per_cm3": 6.8, "formation_energy_eV_per_atom": -1.485, "band_gap_eV": 0.0, "magnetic_order_without_4f_moments": "none"}, "measured": ["Measured at an unlisted temperature: a = 9.430 Å (Inorganic Materials (USSR) 2, 1506, 1966; COD 1539507). The relaxed volume is 9.9% larger. In the measured cell, the relaxed fractional coordinates put every atom within 0.19 Å of its measured place."], "notes_on_the_results": {"notes": ["Relaxed Nd₃Te₄: space group I-43d, 14 atoms in the primitive cell, 32.91 Å³ per atom, 6.80 g/cm³", "Neighbours: Nd has 8 Te (4 at 3.25 and 4 at 3.49 Å). Te has 6 Nd (3 at 3.25 and 3 at 3.49 Å).", "Formation energy: −1.485 eV per atom, from double hcp Nd (space group P6_3/mmc, with weak antiferromagnetic 5d moments in LAK) and trigonal Te (space group P3_121).", "Magnetism: no moments. Nd's 4f moment is left out, since its 4f electrons are held in the core.", "Band gap (LAK): none, so it is a metal. The density of states at the Fermi level, averaged over about 0.1 eV, is 0.76 per eV per atom."]}, "run_times": {"this_calculation": ["VASP, LAK single point, 4 runs (14 atoms): from 2.6 min (4×4×4 k-mesh, light settings) to 6.5 min (4×4×4 k-mesh, spin-polarised, light settings) on 4 vCPUs, summing to 16 min.", "VASP, LAK single point, 2 runs (14 atoms, 5×5×5 k-mesh, spin-polarised): 6.8 min each on 16 vCPUs (AMD EPYC).", "The learned potential PET-OMat, finite-difference Hessian to precondition DFT's relaxation (14 atoms): 8 s on 4 vCPUs (Intel Xeon).", "VASP, LAK relaxation (14 atoms, 4×4×4 k-mesh, 5 steps): 6.8 min on 16 vCPUs (Intel Xeon).", "VASP, LAK single point with band energies (14 atoms, 5×5×5 k-mesh, bands at 32 k-points): 5.2 min on 16 vCPUs (AMD EPYC).", "Together these used 7.9 vCPU-hours."]}}